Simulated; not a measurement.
{"formula": "Pd5AuZn4", "space_group": "P4/mmm", "property": "relaxed structure and formation energy", "method": {"name": "r²SCAN", "program": "dft", "known_error": "On alloys and other crystals with few anions or none in our tests, it missed measured formation enthalpies by 0.05 eV per atom and volumes by 1.5% on average. Its competing phases and elements may have used any of our builds. Put on one zero, their energies agreed within 0.13 meV per atom in nine of ten, but about one magnetic run in fifty ended in another state."}, "notes": ["A learned potential took the relaxation's first steps, and DFT finished it. No distortion of lower symmetry was looked for, except any that an order of spins or orbitals brings, so the crystal may be unstable against one.", "The values with spin–orbit coupling rest on a further run, with no atom moved. All the others leave it out.", "The hull is built from a list of measured and predicted phases of these elements, in the same method. Most of those were relaxed by a learned potential and then loosely by DFT, which in a few left the potential's cell as it was.", "In our tests the cohesive energies of 22 transition metals missed by 0.4 eV per atom on average, and a compound carries its elements' errors in proportion.", "The states at the Fermi level are averaged over about 0.1 eV.", "A label such as Pd1 counts that element's sites, in the structure's order.", "The formation energy is relative to fcc Pd (ferromagnetic in r²SCAN, unlike the real metal; the moments lower that metal by about 10 meV per Pd atom), fcc Au and hcp Zn.", "Our list of phases has no other structure of this formula, so none was compared."], "structure": {"cell": {"a": 2.916, "c": 16.891}, "sites": [["Pd", "1a", 0, 0, 0], ["Pd", "2g", 0, 0, 0.1942], ["Pd", "2g", 0, 0, 0.3838], ["Au", "1d", 0.5, 0.5, 0.5], ["Zn", "2h", 0.5, 0.5, 0.0974], ["Zn", "2h", 0.5, 0.5, 0.2921]], "relaxed_in": "r²SCAN", "before_relaxation": {"source": "a calculated one from the Alexandria database", "space_group": "P4/mmm", "cell": {"a": 2.93, "c": 17.322}, "sites": [["Pd", "1a", 0, 0, 0], ["Pd", "2g", 0, 0, 0.1943], ["Pd", "2g", 0, 0, 0.3845], ["Au", "1d", 0.5, 0.5, 0.5], ["Zn", "2h", 0.5, 0.5, 0.0974], ["Zn", "2h", 0.5, 0.5, 0.2919]]}}, "values": {"formation_energy_eV_per_atom": -0.52, "energy_above_hull_meV_per_atom": 2, "cohesive_energy_eV_per_atom": 3.5, "band_gap_eV": 0.0, "states_at_fermi_level_per_eV_per_atom": 0.23, "unenhanced_sommerfeld_coefficient_mJ_per_K2_per_mol_of_atoms": 0.54, "density_g_per_cm3": 11.45, "volume_Å3_per_atom": 14.36, "magnetic_order": "none", "formation_energy_with_spin_orbit_eV_per_atom": -0.518, "band_gap_with_spin_orbit_eV": 0.0, "states_at_fermi_level_with_spin_orbit_per_eV_per_atom": 0.23, "dimensions_of_bonding": 3, "is_polar": false, "nearest_neighbours_Å": {"Pd–Zn": 2.58, "Pd–Au": 2.85}, "neighbours": {"Pd1": "8 Zn at 2.64 Å and 4 Pd at 2.92 Å", "Pd2": "8 Zn (4 at 2.63 and 4 at 2.64 Å) and 4 Pd at 2.92 Å", "Pd3": "4 Zn at 2.58 Å, 4 Au at 2.85 Å and 4 Pd at 2.92 Å", "Au": "8 Pd at 2.85 Å and 4 Au at 2.92 Å [cuboctahedron]", "Zn1": "8 Pd (4 at 2.63 and 4 at 2.64 Å) and 4 Zn at 2.92 Å", "Zn2": "8 Pd (4 at 2.58 and 4 at 2.64 Å) and 4 Zn at 2.92 Å"}, "shortest_distances_of_other_pairs_Å": {"Au–Zn": 3.51}, "lowest_mixture_of_other_formulas": [{"formula": "Pd6AuZn5", "space_group": "Immm", "share_of_atoms": 0.9, "formation_energy_eV_per_atom": -0.536, "structure_is_from": "Alexandria"}, {"formula": "Pd2AuZn", "space_group": "P4/mmm", "share_of_atoms": 0.1, "formation_energy_eV_per_atom": -0.401, "structure_is_from": "Alexandria"}], "energy_above_that_mixture_meV_per_atom": 2}, "notes_on_the_results": {"notes": ["The relaxed crystal is itself among the listed phases, one from Alexandria.", "No lower state came from starting with parallel spins."]}, "run_times": {"relaxation_and_ground_state": ["The learned potential PET-MAD, first guess at the structure, which DFT may not use (10 atoms): 12 s on 4 vCPUs (AMD EPYC).", "r²SCAN single point, 5 runs (10 atoms): from 11 s (64 k-points, spin-polarised) to 21 s (576 k-points) on 4 vCPUs (AMD EPYC), summing to 74 s.", "r²SCAN relaxation, 2 runs (10 atoms): 9 s (324 k-points, 6 steps) and 12 s (576 k-points, 4 steps) on 16 vCPUs (AMD EPYC).", "r²SCAN single point with band energies (10 atoms, 392 k-points, bands at 169 k-points): 12 s on 16 vCPUs (AMD EPYC).", "r²SCAN single point with density of states (10 atoms, 162 k-points, 1,296-point k-mesh for the density of states): 19 s on 4 vCPUs (AMD EPYC).", "r²SCAN+SOC single point with density of states (10 atoms, 162 k-points, 1,296-point k-mesh for the density of states): 24 s on 16 vCPUs (AMD EPYC).", "Together these used 22 vCPU-minutes."]}}